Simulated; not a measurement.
{"formula": "ZrTi2Nb", "space_group": "Pmma", "property": "relaxed structure and formation energy", "method": {"name": "r²SCAN", "program": "dft", "known_error": "On alloys and other crystals with few anions or none in our tests, it missed measured formation enthalpies by 0.05 eV per atom and volumes by 1.5% on average. Its competing phases and elements may have used any of our builds. Put on one zero, their energies agreed within 0.13 meV per atom in nine of ten, but about one magnetic run in fifty ended in another state."}, "notes": ["The hull is built from a list of measured and predicted phases of these elements, in the same method. Most of those were relaxed by a learned potential and then loosely by DFT, which in a few left the potential's cell as it was.", "In our tests the cohesive energies of 22 transition metals missed by 0.4 eV per atom on average, and a compound carries its elements' errors in proportion.", "The states at the Fermi level are averaged over about 0.1 eV.", "The formation energy is relative to ω-Zr (lower in r²SCAN than its usual form), ω-Ti (lower in r²SCAN than its usual form) and bcc Nb.", "Our list of phases has no other structure of this formula, so none was compared."], "values": {"formation_energy_eV_per_atom": 0.052, "energy_above_hull_meV_per_atom": 52, "cohesive_energy_eV_per_atom": 5.32, "band_gap_eV": 0.0, "states_at_fermi_level_per_eV_per_atom": 0.91, "unenhanced_sommerfeld_coefficient_mJ_per_K2_per_mol_of_atoms": 2.15, "density_g_per_cm3": 6.11, "volume_Å3_per_atom": 19.01, "magnetic_order": "none", "dimensions_of_bonding": 3, "is_polar": false, "nearest_neighbours_Å": {"Ti–Nb": 2.77, "Zr–Ti": 2.96}, "neighbours": {"Zr": "8 Ti (4 at 2.96 and 4 at 3.15 Å), 2 Nb at 3.00 and 3.66 Å and 4 Zr (2 at 3.35 and 2 at 3.41 Å)", "Ti": "4 Nb (2 at 2.77 and 2 at 2.85 Å), 4 Ti (1 at 2.88, 1 at 2.96 and 2 at 3.41 Å) and 4 Zr (2 at 2.96 and 2 at 3.15 Å)", "Nb": "8 Ti (4 at 2.77 and 4 at 2.85 Å), 2 Zr at 3.00 and 3.66 Å and 4 Nb at 3.41 Å"}, "lowest_mixture_of_other_formulas": [{"formula": "Ti", "share_of_atoms": 0.5}, {"formula": "Nb", "share_of_atoms": 0.25}, {"formula": "Zr", "share_of_atoms": 0.25}], "energy_above_that_mixture_meV_per_atom": 52}, "structure": {"cell": {"a": 6.709, "b": 3.406, "c": 6.657}, "sites": [["Zr", "2e", 0.25, 0, 0.0029], ["Ti", "4j", 0.0293, 0.5, 0.7143], ["Nb", "2e", 0.25, 0, 0.4533]], "relaxed_in": "r²SCAN", "before_relaxation": {"source": "a calculated one from the Alexandria database", "space_group": "Pmma", "cell": {"a": 6.707, "b": 3.385, "c": 6.688}, "sites": [["Zr", "2e", 0.25, 0, 0.0043], ["Ti", "4j", 0.0253, 0.5, 0.7165], ["Nb", "2e", 0.25, 0, 0.4603]]}}, "notes_on_the_results": {"notes": ["DFT reaches this structure both by itself and after a learned potential has taken the relaxation's first steps. No distortion of lower symmetry was looked for, except any that an order of spins or orbitals brings, so the crystal may be unstable against one.", "No lower state came from starting with parallel or opposed spins."]}, "run_times": {"relaxation_and_ground_state": ["The learned potential PET-MAD, first guess at the structure, which DFT may not use (8 atoms): 14 s on 4 vCPUs (AMD EPYC).", "r²SCAN single point, 16 runs (8 atoms): from 12 s (72 k-points, spin-polarised) to 39 s (300 k-points, spin-polarised, light settings) on 4 vCPUs (AMD EPYC), summing to 6.0 min.", "r²SCAN single point, 4 runs (spin-polarised, light settings): from 13 s (8 atoms, 300 k-points) to 17 s (16 atoms, 160 k-points) on 16 vCPUs (AMD EPYC), summing to 60 s.", "r²SCAN relaxation, 2 runs (8 atoms): 9 s (270 k-points, 4 steps) and 16 s (280 k-points, 9 steps) on 16 vCPUs (AMD EPYC).", "r²SCAN relaxation (8 atoms, 90 k-points, 5 steps): 13 s on 4 vCPUs (AMD EPYC).", "r²SCAN single point with band energies (8 atoms, 300 k-points, bands at 254 k-points): 9 s on 16 vCPUs (AMD EPYC).", "Together these used 51 vCPU-minutes."]}}